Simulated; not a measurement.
{"material": "amorphous La₅₃Si₂₆Al₂₁ oxide", "nominal_atomic_percent": {"Al": 7.98, "La": 20.15, "O": 61.98, "Si": 9.89}, "how_its_cells_were_made": "The learned potential PET-MAD-S 1.6 cooled 6 melts of about 100 atoms (starting temperature 3800 to 4300 K) at 84 to 95 K/ps, with its pressure corrected to DFT's, to 45% of their starting temperature, and then to 300 K in a few ps. VASP, in r²SCAN+rVV10 without spin, then relaxed each glass's atoms and volume at 0 K. Springs kept the hot anions from pairing. So fast a quench leaves more disorder than a real glass has, and the composition may really crystallise or unmix.", "cell": "Number 6 of 6. One cell's values scatter about the glass's.", "atoms_in_the_cell": {"Al": 8, "La": 20, "O": 62, "Si": 10}, "structure": {"method": "A learned potential's quench, last relaxed in r²SCAN+rVV10 by our DFT code.", "cubic_cell_side_angstrom": 11.295, "positions_angstrom": {"Al": [[7.71, 0.45, 10.95], [4.2, 3.82, 6.83], [0.06, 3.95, 0.68], [9.54, 4.68, 3.18], [0.23, 3.47, 5.31], [9.01, 10.44, 9.05], [8.26, 10.34, 3.8], [2.63, 6.3, 0.25]], "La": [[6.54, 4.71, 4.35], [3.98, 8.29, 3.69], [10.23, 2.16, 8.29], [2.99, 7.41, 7.51], [9.59, 1.67, 2.4], [1.73, 0.47, 3.12], [3.21, 10.96, 7.07], [4.97, 5.11, 9.52], [0.34, 8.8, 1.45], [7.26, 8.1, 1.08], [6.24, 8.87, 9.02], [3.58, 9.73, 11.08], [9.58, 5.98, 7.24], [4.47, 2.36, 0.92], [1.14, 4.86, 8.87], [1.86, 5.12, 3.14], [6.58, 2.13, 8.12], [0.74, 8.5, 5.29], [8.31, 4.06, 10.79], [0.88, 0.97, 11.05]], "O": [[5.86, 4.04, 2.13], [5.44, 9.7, 2.19], [3.21, 9.09, 5.79], [7.27, 10.79, 5.11], [5.47, 8.36, 11.04], [8.22, 0.8, 9.24], [3.09, 2.92, 2.95], [7.44, 6.14, 6.17], [1.24, 5.27, 0.71], [3.16, 1.12, 4.98], [5.8, 4.14, 7.42], [8.17, 9.86, 7.61], [3.21, 4.96, 7.65], [10.96, 3.31, 10.4], [10.23, 8.67, 9.19], [5.85, 11.03, 7.33], [5.01, 6.58, 5.33], [10.86, 3.94, 6.84], [2.58, 7.79, 1.14], [9.83, 4.37, 1.48], [3.03, 0.61, 9.51], [8.49, 3.67, 8.55], [0.67, 10.91, 5.56], [8.06, 7.23, 9.49], [9.82, 11.05, 4.07], [7.68, 11.09, 2.31], [2.28, 6.85, 4.32], [1.38, 2.31, 8.42], [6.36, 8.64, 6.3], [8.6, 6.12, 3.5], [0.52, 2.52, 1.59], [1.14, 9.63, 10.51], [8.13, 10.03, 10.59], [6.04, 0.26, 0.31], [11.19, 11.13, 1.5], [10.81, 7.59, 3.26], [5.31, 1.1, 2.66], [8.52, 1.8, 0.41], [3.15, 3.25, 10.12], [11.05, 4.63, 4.07], [2.8, 6.41, 9.83], [4.03, 5.3, 0.8], [9.69, 7.68, 5.53], [2.0, 3.54, 5.19], [6.1, 3.09, 10.2], [6.6, 5.74, 0.24], [10.33, 6.02, 9.64], [9.63, 7.71, 0.36], [11.13, 1.88, 4.6], [8.35, 8.66, 3.37], [1.23, 9.38, 7.82], [10.74, 11.04, 9.12], [9.66, 0.83, 6.54], [5.47, 6.9, 7.94], [1.81, 9.51, 3.23], [8.47, 3.43, 3.74], [3.94, 2.24, 7.68], [2.8, 0.48, 0.98], [3.94, 9.28, 8.78], [5.66, 6.64, 2.54], [0.7, 6.6, 7.27], [4.55, 3.45, 5.14]], "Si": [[0.32, 9.61, 9.1], [10.62, 0.48, 5.33], [3.26, 2.66, 4.54], [6.11, 7.01, 6.42], [5.53, 5.46, 1.44], [6.05, 11.18, 1.97], [6.97, 10.17, 6.53], [9.35, 7.5, 3.97], [9.56, 7.38, 10.08], [2.9, 2.13, 8.96]]}}, "density": {"method": "The volume that VASP's r²SCAN+rVV10 gave after the learned potential's quench.", "known_error": "It was 4% from the measured density (root mean square) in 45 oxide glasses and dense films.", "g_per_cm3": 4.92}, "thermal_conductivity": {"method": "Calculated by the harmonic theory of Allen and Feldman, in r²SCAN+rVV10 without spin, by our plane-wave PAW DFT code. That relaxed the cell's atoms again at its volume, to 0.003 eV/Å, and found its force constants by perturbation theory, at 500 eV and Γ. They were interpolated to 4×4×4 wavevectors, with the long-ranged forces of the Born charges. A mode's diffusivity sums its couplings to the others by the heat flux, and we gave that sum's delta function a Gaussian's standard deviation of 1.1 meV, which is four spacings of the lower half of the modes. The modes have Bose–Einstein statistics, and the structure is frozen at every temperature. Anharmonicity, the long free paths of sound waves, any electrons' heat and a film's interfaces are left out.", "known_error": "It usually reads low, and it failed its check on films. For about 55 bulk oxide glasses at room temperature, it gave a median 0.8 of the measured value, and 0.65 to 1.1 for eight in ten. About a quarter of those were measured as diffusivities, which we multiplied by our own heat capacities. For 19 oxide and nitride films the median was 0.8 too, but that range was 0.5 to 1.6, and it predicted the changes between one laboratory's films no better than assuming none. In–Zn and In–Ga–Zn oxides read 0.45 to 0.75, and no oxide of Hf or Zr could be checked. Other temperatures are nearly unchecked, and the cold values can be much lower still, as Si₃N₄'s was at 100 K.", "at_300_k_w_per_m_k": 0.7, "along_x_y_and_z_at_300_k_w_per_m_k": [0.685, 0.718, 0.697], "by_temperature_w_per_m_k": {"100 K": 0.378, "150 K": 0.509, "200 K": 0.598, "250 K": 0.658, "300 K": 0.7, "400 K": 0.752, "500 K": 0.782, "600 K": 0.8}}, "dielectric_response": {"method": "Perturbation theory in r²SCAN+rVV10 by our DFT code, on a shifted 2×2×2 mesh, with the ions' part from the harmonic modes at Γ. One soft mode can dominate that part in a cell.", "known_error": "These weren't themselves checked against measurements. In 356 oxide cells both constants were a median 2% above those of a method in VASP, whose static constant erred by about 25% against measured oxides. That one was 1.6 to 1.8 times too high for five of nine films with much La or Zr, and only 0.4 to 0.6 of the four highest measured constants, those of Nb₂O₅, SrTa₂O₆, LaLuO₃ and a bismuth borate.", "electronic_dielectric_constant": 3.45, "static_dielectric_constant": 18.3, "mean_born_charges_e": {"Al": 2.7, "La": 3.98, "O": -2.14, "Si": 3.13}}, "run_times": ["r²SCAN+rVV10 relaxation, perturbation theory with a field and Allen–Feldman sums in our DFT code (100 atoms): 500 s on 16 vCPUs (AMD EPYC)."]}